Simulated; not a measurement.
{"formula": "SbO(PO4)", "space_group": "C2/c", "property": "dielectric response", "method": {"name": "r²SCAN perturbation theory, at 0 K", "program": "dft", "known_error": "In our tests against measurements, in r²SCAN, electronic permittivities of main-group and closed-shell compounds were typically 4% too high (65 crystals), and static ones under 20 were 4% off (85, mostly measured at room temperature)."}, "notes": ["The indices and the reflectance, at normal incidence, hold well below the gap and above the vibrations, and the polarisability is by Clausius and Mossotti's relation. A single permittivity is a mean over directions, and the single index and the reflectance follow from the mean electronic permittivity. The principal indices are listed lowest first, and the birefringence is their spread.", "Tensors have x along a and y in the plane of a and b, and a Born tensor is that of the atom at its site's listed position, with a row for each direction of the field. An element's sites are numbered in the structure's order.", "The listed frequencies are harmonic, at Γ and transverse, with each degenerate set given once. Stability away from Γ wasn't calculated.", "The values leave out spin–orbit coupling.", "The remaining notes are on the crystal's structure and ground state.", "The gap in r²SCAN is typically 20 to 30% too narrow, by our tests."], "caution": "The crystal's structure or ground state is in some doubt; see the notes after the results.", "structure": {"cell": {"a": 6.793, "b": 8.09, "c": 7.059, "beta": 115.98}, "sites": [["Sb", "4a", 0, 0, 0], ["P", "4e", 0, 0.3322, 0.25], ["O", "4e", 0, 0.9097, 0.25], ["O", "8f", 0.0904, 0.2233, 0.1272], ["O", "8f", 0.1837, 0.4424, 0.4034]], "relaxed_in": "r²SCAN", "starting_structure": "a measured one from the Crystallography Open Database"}, "values": {"static_permittivity": 7.12, "electronic_permittivity": 3.03, "ionic_permittivity": 4.08, "refractive_index": 1.74, "principal_refractive_indices": [1.723, 1.723, 1.779], "birefringence": 0.056, "reflectance_below_the_gap": 0.073, "electronic_polarisability_Å3_per_formula_unit": 8.41, "static_permittivity_tensor": [[6.81, 0, 0.67], [0, 6.71, 0], [0.67, 0, 7.83]], "electronic_permittivity_tensor": [[2.97, 0, 0.01], [0, 2.97, 0], [0.01, 0, 3.16]], "born_charges_e": [{"site": "Sb", "mean": 5.0, "tensor": [[4.93, -0.63, -0.46], [-1.15, 4.64, 0.44], [0.28, -0.09, 5.42]]}, {"site": "P", "mean": 3.84, "tensor": [[3.69, 0, 1.27], [0, 4.09, 0], [-0.3, 0, 3.75]]}, {"site": "O1", "mean": -1.68, "tensor": [[-1.48, 0, 0.76], [0, -1.15, 0], [0.59, 0, -2.4]]}, {"site": "O2", "mean": -1.71, "tensor": [[-1.31, 0.32, 0.21], [0.57, -2.21, -0.75], [0.48, -0.7, -1.6]]}, {"site": "O3", "mean": -1.87, "tensor": [[-2.26, -0.81, -1.0], [-0.71, -1.57, -0.64], [-0.77, -0.6, -1.78]]}], "infrared_active_frequencies_cm-1": [127, 138, 207, 211, 243, 267, 282, 303, 346, 363, 395, 484, 542, 550, 586, 642, 832, 1018, 1028, 1055, 1066], "permittivity_that_each_adds": [0.06, 0.04, 0.14, 0.68, 0.38, 0.22, 0.55, 0.51, 0.17, 0.24, 0.01, 0.15, 0.04, 0.03, 0.0, 0.05, 0.18, 0.13, 0.12, 0.27, 0.11], "other_optical_frequencies_cm-1": [59, 146, 162, 279, 308, 318, 350, 371, 417, 527, 576, 576, 626, 772, 1006, 1011, 1051, 1117], "highest_polar_longitudinal_frequency_cm-1": 1201}, "ground_state": {"method": "r²SCAN", "program": "dft", "energy_above_hull_meV_per_atom": 0, "magnetic_order": "none"}, "notes_on_the_results": {"notes": ["Of the 4.08 that the ions add to the mean permittivity, 0.68 comes from the vibration at 211 cm⁻¹ (kinetic energy 55% O and 40% Sb), 0.55 from that at 282 cm⁻¹ (88% O and 12% Sb) and 0.51 from that at 303 cm⁻¹ (58% O, 27% Sb and 15% P). The lowest vibration that adds 0.1 or more is at 207 cm⁻¹ (61% O and 30% Sb), and adds 0.14. The polar vibrations' mean frequency, weighted by what each adds and taken over inverse squares, is 296 cm⁻¹. That leaves out those under 207 cm⁻¹, which together add only 0.10.", "The lowest optical vibration's kinetic energy is 91% O, and the highest one's 67% O and 33% P.", "The structure's symmetry forbids piezoelectricity.", "The remaining notes are on the crystal's structure and ground state.", "Learned potentials relaxed some other structures of this formula and put them higher, and DFT didn't calculate them, so one may still be lower."]}, "run_times": {"this_property": ["r²SCAN DFPT Γ-point phonons, permittivity and Born charges with their ground state (14 atoms, 63 k-points, 192-point k-mesh for the field's response in a reduced basis): 7.0 min on 16 vCPUs (AMD EPYC)."]}}